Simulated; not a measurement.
{"formula": "Nb5RuIr4", "space_group": "P4/mmm", "property": "electric field gradients and quadrupole couplings", "method": {"name": "r²SCAN", "program": "dft", "known_error": "These runs use's own PAW data, which differ from the ground state's."}, "notes": ["The gradients are for atoms at rest. Vzz is the tensor's principal value of largest size. A coupling is the size of eQVzz/h, for the isotope's tabulated quadrupole moment Q (Stone, IAEA, INDC(NDS)-0833, 2021). A site's number counts its element's sites in the structure's order.", "Spin–orbit coupling is left out, which can move the gradients at and beside Ir. In our tests it moved some heavy elements' by next to nothing, and Bi's in Bi₂Se₃ by over half."], "caution": "Some of these results are doubtful; see the notes after them.", "values": {"sites": {"Nb1": {"Vzz_1e21_V_per_m2": -0.33, "asymmetry": 0.0, "isotope": "93Nb", "quadrupole_coupling_size_MHz": 2.56, "highest_NQR_line_MHz": 0.426}, "Nb2": {"Vzz_1e21_V_per_m2": -0.38, "asymmetry": 0.0, "isotope": "93Nb", "quadrupole_coupling_size_MHz": 2.92, "highest_NQR_line_MHz": 0.487}, "Nb3": {"Vzz_1e21_V_per_m2": -0.88, "asymmetry": 0.0, "isotope": "93Nb", "quadrupole_coupling_size_MHz": 6.79, "highest_NQR_line_MHz": 1.13}, "Ru": {"Vzz_1e21_V_per_m2": 8.39, "asymmetry": 0.0, "isotope": "101Ru", "quadrupole_coupling_size_MHz": 93.3, "highest_NQR_line_MHz": 28.0}, "Ir1": {"Vzz_1e21_V_per_m2": 4.57, "asymmetry": 0.0, "Vzz_axis": "along c", "isotope": "191Ir", "quadrupole_coupling_size_MHz": 90.1, "highest_NQR_line_MHz": 45.0}, "Ir2": {"Vzz_1e21_V_per_m2": 6.35, "asymmetry": 0.0, "Vzz_axis": "along c", "isotope": "191Ir", "quadrupole_coupling_size_MHz": 125, "highest_NQR_line_MHz": 62.6}}}, "structure": {"cell": {"a": 2.88, "c": 19.075}, "sites": [["Nb", "1a", 0, 0, 0], ["Nb", "2g", 0, 0, 0.2013], ["Nb", "2g", 0, 0, 0.4032], ["Ru", "1d", 0.5, 0.5, 0.5], ["Ir", "2h", 0.5, 0.5, 0.1007], ["Ir", "2h", 0.5, 0.5, 0.3028]], "relaxed_in": "r²SCAN", "starting_structure": "a calculated one from the Alexandria database"}, "ground_state": {"method": "r²SCAN", "program": "dft", "energy_above_hull_meV_per_atom": 59, "magnetic_order": "none"}, "notes_on_the_results": {"notes": ["At Ir1, a coarser mesh of k-points changes the gradient by 6%.", "By Löwdin's projections in the DFT code, Ir1's d orbitals hold 7.91 electrons, and dxy + dx²−y² − (dxz + dyz)/2 − dz² is −0.01, with z along the axis of Vzz; Ir2's d orbitals hold 7.92 electrons, and dxy + dx²−y² − (dxz + dyz)/2 − dz² is −0.02, with z along the axis of Vzz. These counts move charge from anions to cations, so they compare only between sites with like neighbours, and to about 0.03 electron. A positive imbalance makes Vzz more positive, but uneven p orbitals, which aren't counted, often outweigh it.", "The gradient at Ir1 and Ir2 is less sure than the known error says.", "At Nb1, Nb2, Nb3 and Ru, a coarser mesh of k-points may change the gradient by up to a quarter, or by 0.04 × 10²¹ V/m² where it is small."]}, "run_times": {"this_property": ["r²SCAN single point with electric field gradients (10 atoms, 2,352 k-points): 1.8 min on 4 vCPUs (Intel Xeon).", "r²SCAN single point with electric field gradients on a coarser k-mesh as a check (10 atoms, 1,156 k-points): 81 s on 4 vCPUs (Intel Xeon).", "r²SCAN single point (10 atoms, 576 k-points): 23 s on 4 vCPUs (AMD EPYC).", "Together these used 14 vCPU-minutes."]}}